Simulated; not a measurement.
{"formula": "Rb2AcPuO6", "space_group": "Fm-3m", "property": "relaxed structure and formation energy", "method": {"name": "r²SCAN+U (U = 1 eV on Pu)", "program": "dft", "known_error": "On 18 oxides and halides of Np and Pu in our tests, each left out of the fit of its elements' energies, it missed measured formation enthalpies by 0.04 eV per atom on average, but, partly against estimated enthalpies, it put some halides 0.05 to 0.27 too low."}, "notes": ["A learned potential took the relaxation's first steps, and DFT finished it. No distortion of lower symmetry was looked for, except any that an order of spins or orbitals brings, so the crystal may be unstable against one.", "The values with spin–orbit coupling rest on a further run, with no atom moved and the spins started along c. All the others leave it out.", "The hull is built from a list of measured and predicted phases of these elements, in the same method. Most of those were relaxed by a learned potential and then loosely by DFT, which in a few left the potential's cell as it was.", "The energies of the metals with a U, and of O₂, F₂ and Cl₂, each have a shift that is fitted to measured formation enthalpies.", "The density takes Pu's mass number as 244.", "The formation energy is relative to bcc Rb, fcc Ac, Pu's fitted energy and O₂'s fitted energy.", "Our list of phases has no other structure of this formula, so none was compared.", "The moments on plutonium are the spins alone, without the orbital moment, which opposes the spin and is usually as large or larger. The real moments on plutonium, and their order, may be quite different, or they may vanish.", "Actinium and plutonium have no stable isotopes, so this crystal is radioactive.", "Its gap is called direct or indirect in the zone of the magnetic cell, which is twice as large as the crystal's primitive cell and folds its bands.", "The formation energy isn't corrected for spin–orbit coupling.", "In our tests on NpO₂ and PuO₂, the gap in r²SCAN+U was 0.9 to 1.4 eV too narrow (against the measured gaps in McCleskey et al., J. Appl. Phys. 113, 013515, 2013).", "With spin–orbit coupling a gap in r²SCAN+U is usually too narrow, so it needn't be nearer the real one than the gap without.", "r²SCAN+U can choose the wrong magnetic order, or give one to a crystal that really has none."], "caution": "Some of these results are doubtful; see the notes after them.", "values": {"formation_energy_eV_per_atom": -2.663, "energy_above_hull_meV_per_atom": 1, "band_gap_eV": 2.15, "gap_is_direct": false, "least_direct_gap_eV": 2.17, "density_g_per_cm3": 6.84, "volume_Å3_per_atom": 17.92, "magnetic_order": "antiferromagnetic", "kind_of_order_is_decided_in_this_method": true, "net_moment_μB_per_formula_unit": 0.0, "band_gap_with_spin_orbit_eV": 1.58, "dimensions_of_bonding": 3, "is_polar": false, "nearest_neighbours_Å": {"Pu–O": 2.01, "Ac–O": 2.47, "Rb–O": 3.17}, "neighbours": {"Rb": "12 O at 3.17 Å [RbO₁₂ cuboctahedron]", "Ac": "6 O at 2.47 Å [AcO₆ octahedron]", "Pu": "6 O at 2.01 Å [PuO₆ octahedron]", "O": "1 Pu at 2.01 Å, 1 Ac at 2.47 Å and 4 Rb at 3.17 Å"}, "shortest_distances_of_other_pairs_Å": {"Rb–Ac": 3.88, "Rb–Pu": 3.88}, "lowest_mixture_of_other_formulas": [{"formula": "Rb2PuO4", "space_group": "I4/mmm", "share_of_atoms": 0.7, "formation_energy_eV_per_atom": -2.441, "structure_is_from": "the Materials Project"}, {"formula": "Ac2O2(O2)", "space_group": "C2/m", "share_of_atoms": 0.3, "formation_energy_eV_per_atom": -3.186, "structure_is_by_analogy": true}], "energy_above_that_mixture_meV_per_atom": 1}, "structure": {"cell": {"a": 8.949}, "sites": [["Rb", "8c", 0.25, 0.25, 0.25], ["Ac", "4a", 0, 0, 0], ["Pu", "4b", 0.5, 0.5, 0.5], ["O", "24e", 0.2755, 0, 0]], "relaxed_in": "r²SCAN+U (U = 1 eV on Pu)", "before_relaxation": {"source": "a calculated one from the Alexandria database", "space_group": "Fm-3m", "cell": {"a": 9.024}, "sites": [["Rb", "8c", 0.25, 0.25, 0.25], ["Ac", "4a", 0, 0, 0], ["Pu", "4b", 0.5, 0.5, 0.5], ["O", "24e", 0.2751, 0, 0]]}}, "notes_on_the_results": {"notes": ["Through its 6 O, Ac shares corners with 6 Pu. Through its 6 O, Pu shares corners with 6 Ac. That count leaves out Rb.", "Occupations of the f shells' natural orbitals, out of 1 for each spin, with U = 1 eV on Pu: Pu, majority 0.99, 0.52 × 3, 0.22 × 3 and minority 0.35 × 3, 0.19 × 3, 0.00. These 5f orbitals are found without spin–orbit coupling, which would mix them, so the real states are combinations of them.", "The electrons with a U may settle in several states, and this is the lowest that a search found in this cell."]}, "run_times": {"relaxation_and_ground_state": ["The learned potential PET-OMat, first guess at the structure, which DFT may not use (10 atoms): 8 s on 4 vCPUs (Intel Xeon).", "r²SCAN+U single point, 10 runs: from 8 s (10 atoms, 4×4×4 k-mesh, light settings) to 42 s (10 atoms, 4×4×4 k-mesh, spin-polarised) on 4 vCPUs, summing to 3.6 min.", "r²SCAN+U single point (20 atoms, 108 k-points, spin-polarised): 10 s on 16 vCPUs (AMD EPYC).", "r²SCAN+U search for the lowest filling of the orbitals, 2 runs (16 k-points, spin-polarised, light settings): 29 s (20 atoms) and 55 s (10 atoms) on 4 vCPUs (Intel Xeon).", "r²SCAN+U relaxation (10 atoms, 4×4×4 k-mesh, spin-polarised, 4 steps): 59 s on 4 vCPUs (Intel Xeon).", "r²SCAN+U single point with band energies, 2 runs (20 atoms, 108 k-points, spin-polarised): 17 s (bands at 19 k-points) and 22 s (bands at 39 k-points) on 16 vCPUs (AMD EPYC).", "r²SCAN+U single point with band energies (20 atoms, 25 k-points, bands at 8 k-points, spin-polarised): 61 s on 4 vCPUs (Intel Xeon).", "r²SCAN+U+SOC single point with band energies, 2 runs (20 atoms, 25 k-points): 3.6 min (bands at 8 k-points) and 13 min (with a search for the band edges over many further k-points) on 16 vCPUs (Intel Xeon).", "Together these used 5.1 vCPU-hours."]}}